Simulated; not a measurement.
{"formula": "Ti2TaNb2B6", "space_group": "Cmmm", "property": "electric field gradients and quadrupole couplings", "method": {"name": "r²SCAN", "program": "dft", "known_error": "In our tests on 74 crystals, 83 quadrupole couplings of various elements lay typically 10% from the measured ones, and within 25% four times in five, though small ones can be far off."}, "notes": ["The gradients are for atoms at rest. Vzz is the tensor's principal value of largest size. A coupling is the size of eQVzz/h, for the isotope's tabulated quadrupole moment Q (Stone, IAEA, INDC(NDS)-0833, 2021). A site's number counts its element's sites in the structure's order.", "Spin–orbit coupling is left out, which can move the gradients at and beside Ta. In our tests it moved some heavy elements' by next to nothing, and Bi's in Bi₂Se₃ by over half."], "caution": "Some of these results are doubtful; see the notes after them.", "structure": {"cell": {"a": 3.097, "b": 22.581, "c": 3.279}, "sites": [["Ti", "4i", 0, 0.3866, 0], ["Ta", "2a", 0, 0, 0], ["Nb", "4j", 0, 0.1931, 0.5], ["B", "4i", 0, 0.2721, 0], ["B", "4j", 0, 0.0817, 0.5], ["B", "4j", 0, 0.4598, 0.5]], "relaxed_in": "r²SCAN", "starting_structure": "a calculated one from the Open Quantum Materials Database"}, "values": {"sites": {"Ti": {"Vzz_1e21_V_per_m2": -1.09, "asymmetry": 0.67, "isotope": "49Ti", "quadrupole_coupling_size_MHz": 6.5, "highest_NQR_line_MHz": 1.33}, "Ta": {"Vzz_1e21_V_per_m2": 12.7, "asymmetry": 0.82, "isotope": "181Ta", "quadrupole_coupling_size_MHz": 973, "highest_NQR_line_MHz": 193}, "Nb": {"Vzz_1e21_V_per_m2": 3.15, "asymmetry": 0.99, "isotope": "93Nb", "quadrupole_coupling_size_MHz": 24.4, "highest_NQR_line_MHz": 3.72}, "B1": {"Vzz_1e21_V_per_m2": -0.25, "asymmetry": 0.28, "Vzz_axis": "along c", "isotope": "11B", "quadrupole_coupling_size_MHz": 0.248, "highest_NQR_line_MHz": 0.126}, "B2": {"Vzz_1e21_V_per_m2": 0.06, "asymmetry": 0.39, "Vzz_axis": "along a", "isotope": "11B", "quadrupole_coupling_size_MHz": 0.055, "highest_NQR_line_MHz": 0.028}, "B3": {"Vzz_1e21_V_per_m2": 0.06, "asymmetry": 0.51, "Vzz_axis": "along a", "isotope": "11B", "quadrupole_coupling_size_MHz": 0.059, "highest_NQR_line_MHz": 0.031}}}, "ground_state": {"method": "r²SCAN", "program": "dft", "energy_above_hull_meV_per_atom": 26, "magnetic_order": "none"}, "notes_on_the_results": {"notes": ["By Löwdin's projections, B1's p orbital along the axis of Vzz holds 0.92 electrons, and the two across it 0.86 each on average; B2's p orbital along the axis of Vzz holds 0.84 electrons, and the two across it 0.94 each on average; B3's p orbital along the axis of Vzz holds 0.86 electrons, and the two across it 0.90 each on average. These counts move charge from anions to cations, so they compare only between sites with like neighbours, and to about 0.03 electron. In our tests an imbalance of under 0.2 electron followed the gradient poorly.", "At Ti, Ta and Nb, a coarser mesh of k-points may change the gradient by up to a quarter, or by 0.04 × 10²¹ V/m² where it is small.", "Where the asymmetry is near 1, Vzz's sign and axis say little."]}, "run_times": {"this_property": ["r²SCAN single point with electric field gradients, 2 runs (11 atoms): 7 s (960 k-points) and 13 s (2,375 k-points) on 16 vCPUs (AMD EPYC).", "r²SCAN single point (11 atoms, 960 k-points): 11 s on 16 vCPUs (AMD EPYC).", "Together these used 8.3 vCPU-minutes."]}}